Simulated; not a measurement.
{"series": "Core levels after a step on β-Si₃N₄(0001) with 6.0 NH₂ and 6.0 NH per nm²: M(NtBu)₂(NMe₂)₂ binds at N–H and loses NMe₂ as HNMe₂", "what_changes": "the central atom M", "about": "These values are gathered from the members' own records, and the series may have further members that aren't given here. A pair of members is compared in the methods that have both. The methods disagree on it if two put it in opposite orders, each by more than any stated margin, and it's otherwise too close to tell if one is within that margin. Signs are counted likewise. A percentage is null where the mean size is within the margin. Agreement between methods doesn't show that they're right.", "quantities": [{"quantity": "N 1s binding energy from the clean face's vacuum level, in eV", "methods_and_checks": ["Plane-wave PAW DFT in VASP 6.6.1, as the difference of total energies with and without a core hole, corrected on a surface for the hole's periodic images. Each functional takes the same structure, which r²SCAN+rVV10 in our DFT code relaxed, mostly from a learned potential's proposal. Each element's binding energies are tied to one measured line, so the functionals' agreement on their size shows little, and it's their changes between members that test them. The runs have a frozen core, and on our test molecules r²SCAN's 2p shifts of Al, Si, P and S were on average 6 to 7% larger than all-electron PySCF's, by up to 0.6 eV, and some metals' were off by as large a share or more. A small shift whose initial- and final-state parts nearly cancel can be off by a larger one. A member with unlike atoms of an element gives the sort that its note names. Unless the quantity names an element, that atom can be of another element from one member to the next, as the one that binds comes first. Outside metals each face has its own zero, its vacuum level, so a change of binding energy between faces includes that of their potentials, and spectra wouldn't show it as it stands. Members can differ in their site and coverage, and their own records have the known errors."], "members": [{"member": "Mo", "note": "1s of N in C10H24MoN3, bonded to 2 C and Mo; its sort is unchecked against measurements", "r²SCAN": 402.31, "HSE06": 402.35, "PBEsol": 402.47}, {"member": "W", "note": "1s of N in C10H24N3W, bonded to C and W; its sort is unchecked against measurements", "r²SCAN": 401.1, "HSE06": 401.19, "PBEsol": 401.3}], "agreement": {"margin": 0.1, "all methods": {"on_each_member's_sign": {"agree": 2, "disagree": 0}, "on_each_pair's_order": {"agree": 1, "disagree": 0}}, "HSE06 against r²SCAN": {"on_each_member's_sign": {"agree": 2, "disagree": 0}, "on_each_pair's_order": {"agree": 1, "disagree": 0}, "mean_difference": 0.065, "mean_absolute_difference_as_percent_of_the_mean_size": 0.0, "mean_absolute_difference_in_changes_between_members_as_percent_of_their_mean_size": 4.1}, "PBEsol against r²SCAN": {"on_each_member's_sign": {"agree": 2, "disagree": 0}, "on_each_pair's_order": {"agree": 1, "disagree": 0}, "mean_difference": 0.18, "mean_absolute_difference_as_percent_of_the_mean_size": 0.0, "mean_absolute_difference_in_changes_between_members_as_percent_of_their_mean_size": 3.3}}}, {"quantity": "C 1s binding energy from the clean face's vacuum level, in eV", "methods_and_checks": ["Plane-wave PAW DFT in VASP 6.6.1, as the difference of total energies with and without a core hole, corrected on a surface for the hole's periodic images. Each functional takes the same structure, which r²SCAN+rVV10 in our DFT code relaxed, mostly from a learned potential's proposal. Each element's binding energies are tied to one measured line, so the functionals' agreement on their size shows little, and it's their changes between members that test them. The runs have a frozen core, and on our test molecules r²SCAN's 2p shifts of Al, Si, P and S were on average 6 to 7% larger than all-electron PySCF's, by up to 0.6 eV, and some metals' were off by as large a share or more. A small shift whose initial- and final-state parts nearly cancel can be off by a larger one. A member with unlike atoms of an element gives the sort that its note names. Unless the quantity names an element, that atom can be of another element from one member to the next, as the one that binds comes first. Outside metals each face has its own zero, its vacuum level, so a change of binding energy between faces includes that of their potentials, and spectra wouldn't show it as it stands. Members can differ in their site and coverage, and their own records have the known errors."], "members": [{"member": "Mo", "note": "1s of C in C10H24MoN3, bonded to 3 H and N; its sort is unchecked against measurements", "r²SCAN": 289.76, "HSE06": 289.77, "PBEsol": 289.69}, {"member": "W", "note": "1s of C in C10H24N3W, bonded to 3 H and N; its sort is unchecked against measurements", "r²SCAN": 289.87, "HSE06": 289.89, "PBEsol": 289.82}], "agreement": {"margin": 0.1, "all methods": {"on_each_member's_sign": {"agree": 2, "disagree": 0}, "on_each_pair's_order": {"agree": 1, "disagree": 0}}, "HSE06 against r²SCAN": {"on_each_member's_sign": {"agree": 2, "disagree": 0}, "on_each_pair's_order": {"agree": 1, "disagree": 0}, "mean_difference": 0.015, "mean_absolute_difference_as_percent_of_the_mean_size": 0.0, "mean_absolute_difference_in_changes_between_members_as_percent_of_their_mean_size": 9.1}, "PBEsol against r²SCAN": {"on_each_member's_sign": {"agree": 2, "disagree": 0}, "on_each_pair's_order": {"agree": 1, "disagree": 0}, "mean_difference": -0.06, "mean_absolute_difference_as_percent_of_the_mean_size": 0.0, "mean_absolute_difference_in_changes_between_members_as_percent_of_their_mean_size": 18.2}}}, {"quantity": "shift from the substrate's own line, of a surface atom that the species has changed, in eV", "methods_and_checks": ["Plane-wave PAW DFT in VASP 6.6.1, as the difference of total energies with and without a core hole, corrected on a surface for the hole's periodic images. Each functional takes the same structure, which r²SCAN+rVV10 in our DFT code relaxed, mostly from a learned potential's proposal. Each element's binding energies are tied to one measured line, so the functionals' agreement on their size shows little, and it's their changes between members that test them. The runs have a frozen core, and on our test molecules r²SCAN's 2p shifts of Al, Si, P and S were on average 6 to 7% larger than all-electron PySCF's, by up to 0.6 eV, and some metals' were off by as large a share or more. A small shift whose initial- and final-state parts nearly cancel can be off by a larger one. A member with unlike atoms of an element gives the sort that its note names. Unless the quantity names an element, that atom can be of another element from one member to the next, as the one that binds comes first. Outside metals each face has its own zero, its vacuum level, so a change of binding energy between faces includes that of their potentials, and spectra wouldn't show it as it stands. Members can differ in their site and coverage, and their own records have the known errors."], "members": [{"member": "Mo", "note": "1s of surface N bonded to H and Si, and to Mo of the species; its sort is unchecked against measurements", "r²SCAN": 0.42, "HSE06": 0.45, "PBEsol": 0.4}, {"member": "W", "note": "1s of surface N bonded to H and Si, and to W of the species; its sort is unchecked against measurements", "r²SCAN": 0.49, "HSE06": 0.51, "PBEsol": 0.46}], "agreement": {"margin": 0.1, "all methods": {"on_each_member's_sign": {"agree": 2, "disagree": 0}, "on_each_pair's_order": {"agree": 0, "disagree": 0, "too_close_to_tell": 1}}, "HSE06 against r²SCAN": {"on_each_member's_sign": {"agree": 2, "disagree": 0}, "on_each_pair's_order": {"agree": 0, "disagree": 0, "too_close_to_tell": 1}, "mean_difference": 0.025, "mean_absolute_difference_as_percent_of_the_mean_size": 5.5, "mean_absolute_difference_in_changes_between_members_as_percent_of_their_mean_size": null}, "PBEsol against r²SCAN": {"on_each_member's_sign": {"agree": 2, "disagree": 0}, "on_each_pair's_order": {"agree": 0, "disagree": 0, "too_close_to_tell": 1}, "mean_difference": -0.025, "mean_absolute_difference_as_percent_of_the_mean_size": 5.5, "mean_absolute_difference_in_changes_between_members_as_percent_of_their_mean_size": null}}}]}